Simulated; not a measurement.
{"formula": "Y5Si4", "space_group": "Pnma", "property": "relaxed structure and formation energy", "method": {"name": "r²SCAN", "program": "dft", "known_error": "On alloys and other crystals with few anions or none in our tests, it missed measured formation enthalpies by 0.05 eV per atom and volumes by 1.5% on average."}, "notes": ["A learned potential took the relaxation's first steps, and DFT finished it. No distortion of lower symmetry was looked for, except any that an order of spins or orbitals brings, so the crystal may be unstable against one.", "The hull is built from a list of measured and predicted phases of these elements, in the same method. Most of those were relaxed by a learned potential and then loosely by DFT, which in a few left the potential's cell as it was.", "In our tests the cohesive energies of 22 transition metals missed by 0.4 eV per atom on average, and a compound carries its elements' errors in proportion.", "The states at the Fermi level are averaged over about 0.1 eV.", "A label such as Y1 counts that element's sites, in the structure's order.", "The formation energy is relative to hcp Y (ferromagnetic in r²SCAN, unlike the real metal; the moments lower it by about 40 meV per atom) and diamond Si."], "caution": "Some of these results are doubtful; see the notes after them.", "values": {"formation_energy_eV_per_atom": -0.836, "energy_above_hull_meV_per_atom": 12, "cohesive_energy_eV_per_atom": 5.2, "band_gap_eV": 0.0, "states_at_fermi_level_per_eV_per_atom": 0.7, "unenhanced_sommerfeld_coefficient_mJ_per_K2_per_mol_of_atoms": 1.64, "density_g_per_cm3": 4.4, "volume_Å3_per_atom": 23.36, "magnetic_order": "ferromagnetic", "kind_of_order_is_decided_in_this_method": true, "net_moment_μB_per_formula_unit": 2.37, "dimensions_of_bonding": 3, "is_polar": false, "nearest_neighbours_Å": {"Si–Si": 2.46, "Y–Si": 2.87}, "neighbours": {"Y1": "6 Si at 2.93 to 3.27 Å and 8 Y (4 at 3.41, 2 at 3.49 and 2 at 3.56 Å)", "Y2": "7 Si (6 at 3.03 to 3.15 and 1 at 3.78 Å) and 7 Y at 3.49 to 3.87 Å", "Y3": "6 Si at 2.87 to 3.03 Å and 10 Y at 3.41 to 4.06 Å", "Si1": "1 Si at 2.49 Å and 8 Y at 2.94 to 3.27 Å", "Si2": "1 Si at 2.49 Å and 8 Y at 2.93 to 3.14 Å", "Si3": "1 Si at 2.46 Å and 8 Y (7 at 2.87 to 3.13 and 1 at 3.78 Å)"}, "lowest_mixture_of_other_formulas": [{"formula": "YSi", "space_group": "Cmcm", "share_of_atoms": 0.556, "formation_energy_eV_per_atom": -0.9, "structure_is_from": "the Materials Project"}, {"formula": "Y5Si3", "space_group": "P6_3/mcm", "share_of_atoms": 0.444, "formation_energy_eV_per_atom": -0.784, "structure_is_from": "the Materials Project"}], "energy_above_that_mixture_meV_per_atom": 12}, "measured": ["Measured on Y5Si4 (phase not stated): density 4.51 g/cm³ (X-ray)."], "structure": {"cell": {"a": 7.469, "b": 14.658, "c": 7.683}, "sites": [["Y", "4c", 0.1411, 0.25, 0.01], ["Y", "8d", 0.0333, 0.598, 0.6835], ["Y", "8d", 0.1862, 0.622, 0.1788], ["Si", "4c", 0.0173, 0.25, 0.6013], ["Si", "4c", 0.2562, 0.25, 0.375], ["Si", "8d", 0.1406, 0.0416, 0.9743]], "relaxed_in": "r²SCAN", "before_relaxation": {"source": "a calculated one from the Materials Project", "space_group": "Pnma", "cell": {"a": 7.457, "b": 14.633, "c": 7.691}, "sites": [["Y", "4c", 0.1424, 0.25, 0.0117], ["Y", "8d", 0.0326, 0.5984, 0.6833], ["Y", "8d", 0.1869, 0.6225, 0.1786], ["Si", "4c", 0.0155, 0.25, 0.6036], ["Si", "4c", 0.2592, 0.25, 0.3738], ["Si", "8d", 0.141, 0.0411, 0.9737]]}}, "notes_on_the_results": {"notes": ["Another structure of this formula, one from the Materials Project in space group P2_1/c, lies 1 meV per atom below the crystal, which counts as a tie, and has nearly the same volume.", "The relaxed crystal is itself among the listed phases, one from the Materials Project, and the Materials Project or the COD lists a sample in its space group.", "DFT often gives a metal weak moments that the real one lacks, so this one's may not be real."]}, "run_times": {"relaxation_and_ground_state": ["The learned potential PET-MAD, first guess at the structure, which DFT may not use (36 atoms): 11 s on 4 vCPUs (Intel Xeon).", "r²SCAN single point, 14 runs: from 8 s (36 atoms, 48 k-points, light settings) to 4.4 min (36 atoms, 48 k-points, spin-polarised, light settings) on 16 vCPUs, summing to 33 min.", "r²SCAN relaxation, 2 runs (36 atoms, 48 k-points): 80 s (7 steps) and 3.0 min (spin-polarised, 5 steps) on 16 vCPUs (AMD EPYC).", "r²SCAN single point with band energies, 3 runs (36 atoms, 120 k-points, spin-polarised): from 2.0 min (bands at 17 k-points) to 2.5 min (bands at 84 k-points) on 16 vCPUs (AMD EPYC), summing to 6.5 min.", "Together these used 12 vCPU-hours."]}}